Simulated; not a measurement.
{"material": "Mo₀.₅W₀.₅S₂ on PtS₂", "family": "stacked monolayers of transition-metal dichalcogenides", "design": {"first": "PtS2", "second": "Mo0.5W0.5S2"}, "what": "The band offsets of one monolayer on another. The barrier for an electron is the second sheet's conduction edge less the first's, and for a hole the first's valence edge less the second's. Where a sheet's two faces are of different elements, the one named last faces the other sheet. A polar sheet's free structure may be given either way up. No sheet's stability was tested. Structures are Cartesian, in Å.", "method": "Each free sheet is relaxed in r²SCAN+rVV10 within its structure type, after a rough relaxation in PBEsol. Its band edges against the vacuum are HSE06's, with r²SCAN's shift by spin–orbit coupling. A slightly strained common cell, relaxed in r²SCAN+rVV10, adds the dipole that joining makes. It stands for a twisted or incommensurate stack, on which the spacing and binding depend. The sheets' mixing of states and screening of each other are left out, as are excitons, and an alloy is one ordered cell. All is in VASP, without spin polarisation.", "check_against_measurements": {"summary": "Five measured barriers for electrons, all between dichalcogenides of Mo, W or Pt, were missed by 0.07 eV on average, and the difference between two that share a sheet by 0.13 eV, against 0.29 for predicting no change. Three are differences of excitons' energies that neglect their binding, so are probably too small (Baranowski 2017, Catanzaro 2023, Zhao 2024), one is converted from a valence offset (Li 2021, with Goryca 2019's gaps), and the only one from tunnelling spectra was missed by 0.26 eV (Zhang 2025). No polar sheet, no sheet of Zr, Hf or Pd, and no gap or binding energy was checked.", "properties": {"barrier for electrons": {"bar": "missed, with only five measured junctions and four independent changes, where it asks for six of each (their error in a change was 0.13 eV, against 0.29 for predicting none)", "least_change_taken_as_resolved": "0.3 eV"}}, "failed": {"barrier for holes": "an error in a change of 1.12 eV, against a bar of 0.35 and 1.07 for predicting no change, mostly through three doubtful measurements among nine"}}, "caution": "Some of these results are doubtful; see the notes after them.", "first": {"name": "PtS2", "formula": "PtS2", "structure_type": "octahedra, like CdI₂", "edges_against_the_facing_vacuum_eV": {"r2SCAN": {"valence": -6.638, "conduction": -4.574}, "HSE06": {"valence": -7.033, "conduction": -4.344}, "HSE06_with_spin_orbit_shift": {"valence": -6.944, "conduction": -4.323}}, "edges_in_this_cell's_zone": ["0.49 Å⁻¹ from Γ", "0.46 Å⁻¹ from Γ"], "gap_eV": 2.621, "least_direct_gap_eV": 2.742, "vacuum_rise_from_far_to_facing_side_eV": -0.0, "before_relaxing": {"symbols": ["S", "Pt", "S"], "cell": [[3.4463, 0.0, 0.0], [-1.72315, 2.984583, 0.0], [0.0, 0.0, 16.719636]], "positions": [[-0.0, 1.989722, 7.0], [0.0, 0.0, 8.359818], [1.72315, 0.994861, 9.719636]]}, "relaxed": {"symbols": ["S", "Pt", "S"], "cell": [[3.526141, 0.0, 0.0], [-1.76307, 3.053728, 0.0], [0.0, 0.0, 16.491463]], "positions": [[-0.0, 2.035818, 7.0], [-0.0, 0.0, 8.245732], [1.76307, 1.017909, 9.491463]]}}, "second": {"name": "Mo0.5W0.5S2", "formula": "MoWS4", "structure_type": "trigonal prisms, with the metals ordered in a 2×2 cell", "edges_against_the_facing_vacuum_eV": {"r2SCAN": {"valence": -6.015, "conduction": -4.175}, "HSE06": {"valence": -6.237, "conduction": -4.026}, "HSE06_with_spin_orbit_shift": {"valence": -6.098, "conduction": -4.047}}, "edges_in_this_cell's_zone": ["K", "K"], "gap_eV": 2.051, "least_direct_gap_eV": 2.051, "vacuum_rise_from_far_to_facing_side_eV": 0.0, "before_relaxing": {"symbols": ["S", "Mo", "S", "S", "Mo", "S", "S", "W", "S", "S", "W", "S"], "cell": [[6.3142, 0.0, 0.0], [-3.1571, 5.468258, 0.0], [0.0, 0.0, 17.153204]], "positions": [[-0.0, 1.822753, 7.0], [0.0, 0.0, 8.576602], [-0.0, 1.822753, 10.153204], [-1.57855, 4.556881, 7.0], [-1.57855, 2.734129, 8.576602], [-1.57855, 4.556881, 10.153204], [3.1571, 1.822753, 7.0], [3.1571, 0.0, 8.576602], [3.1571, 1.822753, 10.153204], [1.57855, 4.556881, 7.0], [1.57855, 2.734129, 8.576602], [1.57855, 4.556881, 10.153204]]}, "relaxed": {"symbols": ["S", "Mo", "S", "S", "Mo", "S", "S", "W", "S", "S", "W", "S"], "cell": [[6.349885, 0.000298, 0.0], [-3.174685, 5.498715, 0.0], [0.0, 0.0, 17.119215]], "positions": [[0.002468, 1.83433, 7.0], [0.004849, 0.0028, 8.559608], [0.002468, 1.83433, 10.119215], [-1.584874, 4.583688, 7.0], [-1.582493, 2.752157, 8.559608], [-1.584874, 4.583688, 10.119215], [3.172849, 1.831845, 7.001734], [-0.004997, 5.49583, 8.559608], [3.172849, 1.831845, 10.117481], [1.585507, 4.581203, 7.001734], [1.582345, 2.746472, 8.559608], [1.585507, 4.581203, 10.117481]]}}, "alignment": "type II, with electrons in PtS₂ and holes in Mo₀.₅W₀.₅S₂, 1.79 eV apart", "barriers_from_first_into_second_eV": {"electron": 0.263, "hole": -0.832}, "stack": {"principal_strains": [[-0.0005, -0.0006], [0.0006, 0.0005]], "spacing_A": 3.401, "rigid_binding_meV_per_A2": 16.08, "rise_of_second_sheet_by_the_dipole_eV": -0.013, "before_relaxing": {"symbols": ["S", "Pt", "S", "S", "Pt", "S", "S", "Pt", "S", "S", "Pt", "S", "S", "Pt", "S", "S", "Pt", "S", "S", "Pt", "S", "S", "Pt", "S", "S", "Pt", "S", "S", "Pt", "S", "S", "Pt", "S", "S", "Pt", "S", "S", "Pt", "S", "S", "Mo", "S", "S", "Mo", "S", "S", "W", "S", "S", "W", "S", "S", "Mo", "S", "S", "Mo", "S", "S", "W", "S", "S", "W", "S", "S", "Mo", "S", "S", "Mo", "S", "S", "W", "S", "S", "W", "S", "S", "Mo", "S", "S", "Mo", "S", "S", "W", "S", "S", "W", "S"], "cell": [[12.706728, 0.0, 0.0], [6.353879, 11.004052, 0.0], [0.0, 0.0, 23.012678]], "positions": [[11.240976, 8.746812, 7.0], [9.774881, 10.157587, 8.245732], [9.286069, 8.182501, 9.491463], [14.661978, 7.900346, 7.0], [13.195884, 9.311121, 8.245732], [12.707071, 7.336036, 9.491463], [5.376253, 7.05388, 7.0], [16.616886, 8.464656, 8.245732], [16.128074, 6.48957, 9.491463], [8.797255, 6.207415, 7.0], [7.331161, 7.61819, 8.245732], [6.842348, 5.643105, 9.491463], [12.218258, 5.360949, 7.0], [10.752163, 6.771725, 8.245732], [10.263351, 4.796639, 9.491463], [2.932533, 4.514484, 7.0], [14.173166, 5.925259, 8.245732], [13.684353, 3.950173, 9.491463], [6.353535, 3.668018, 7.0], [4.887441, 5.078793, 8.245732], [4.398628, 3.103708, 9.491463], [9.774538, 2.821553, 7.0], [8.308443, 4.232328, 8.245732], [7.819631, 2.257242, 9.491463], [13.19554, 1.975087, 7.0], [11.729446, 3.385862, 8.245732], [11.240633, 1.410777, 9.491463], [3.909815, 1.128621, 7.0], [2.44372, 2.539397, 8.245732], [1.954908, 0.564311, 9.491463], [7.330817, 0.282156, 7.0], [5.864723, 1.692931, 8.245732], [11.729789, 10.721898, 9.491463], [17.105699, 10.439743, 7.0], [9.285725, 0.846466, 8.245732], [15.150791, 9.875432, 9.491463], [7.819973, 9.593277, 7.0], [0.0, 0.0, 8.245732], [5.865066, 9.028967, 9.491463], [9.837834, 3.836641, 16.012678], [9.835452, 5.669225, 14.45307], [9.837834, 3.836641, 12.893463], [11.426046, 1.085628, 16.012678], [11.423663, 2.918212, 14.45307], [11.426046, 1.085628, 12.893463], [6.665716, 3.839277, 16.010944], [9.845303, 0.173035, 14.45307], [6.665716, 3.839277, 12.895197], [8.253928, 1.088263, 16.010944], [8.257091, 2.924049, 14.45307], [8.253928, 1.088263, 12.895197], [3.48447, 3.836641, 16.012678], [16.188815, 5.669225, 14.45307], [3.48447, 3.836641, 12.893463], [5.072682, 1.085628, 16.012678], [5.070299, 2.918212, 14.45307], [5.072682, 1.085628, 12.893463], [13.01908, 3.839277, 16.010944], [3.491939, 0.173035, 14.45307], [13.01908, 3.839277, 12.895197], [1.900564, 1.088263, 16.010944], [1.903728, 2.924049, 14.45307], [1.900564, 1.088263, 12.895197], [13.014773, 9.338668, 16.012678], [13.012391, 11.171251, 14.45307], [13.014773, 9.338668, 12.893463], [14.602985, 6.587654, 16.012678], [14.600603, 8.420238, 14.45307], [14.602985, 6.587654, 12.893463], [9.842655, 9.341303, 16.010944], [13.022243, 5.675062, 14.45307], [9.842655, 9.341303, 12.895197], [11.430867, 6.590289, 16.010944], [11.434031, 8.426075, 14.45307], [11.430867, 6.590289, 12.895197], [6.661409, 9.338668, 16.012678], [19.365755, 11.171251, 14.45307], [6.661409, 9.338668, 12.893463], [8.249621, 6.587654, 16.012678], [8.247239, 8.420238, 14.45307], [8.249621, 6.587654, 12.893463], [16.196019, 9.341303, 16.010944], [6.668879, 5.675062, 14.45307], [16.196019, 9.341303, 12.895197], [5.077503, 6.590289, 16.010944], [5.080667, 8.426075, 14.45307], [5.077503, 6.590289, 12.895197]]}, "relaxed": {"symbols": ["S", "Pt", "S", "S", "Pt", "S", "S", "Pt", "S", "S", "Pt", "S", "S", "Pt", "S", "S", "Pt", "S", "S", "Pt", "S", "S", "Pt", "S", "S", "Pt", "S", "S", "Pt", "S", "S", "Pt", "S", "S", "Pt", "S", "S", "Pt", "S", "S", "Mo", "S", "S", "Mo", "S", "S", "W", "S", "S", "W", "S", "S", "Mo", "S", "S", "Mo", "S", "S", "W", "S", "S", "W", "S", "S", "Mo", "S", "S", "Mo", "S", "S", "W", "S", "S", "W", "S", "S", "Mo", "S", "S", "Mo", "S", "S", "W", "S", "S", "W", "S"], "cell": [[12.706728, 0.0, 0.0], [6.353879, 11.004052, 0.0], [0.0, 0.0, 23.012963]], "positions": [[11.240462, 8.746188, 7.0], [9.774825, 10.156698, 8.247388], [9.285543, 8.181603, 9.494966], [14.661185, 7.901234, 7.000099], [13.195894, 9.31088, 8.247847], [12.708026, 7.336926, 9.496066], [5.376483, 7.053682, 7.000343], [16.61676, 8.464774, 8.247817], [16.129528, 6.489386, 9.495515], [8.797639, 6.209363, 7.000412], [7.331197, 7.617614, 8.248631], [6.840655, 5.643324, 9.496537], [12.219198, 5.361132, 7.000223], [10.752441, 6.77166, 8.248046], [10.264191, 4.798746, 9.493517], [2.930919, 4.51386, 7.000429], [14.173389, 5.925705, 8.247993], [13.687469, 3.950749, 9.490752], [6.353686, 3.667822, 7.000245], [4.888042, 5.078881, 8.248544], [4.401598, 3.100627, 9.494538], [9.774191, 2.821214, 7.000313], [8.307608, 4.232145, 8.248326], [7.820049, 2.260242, 9.49477], [13.19585, 1.974536, 7.000347], [11.729467, 3.386191, 8.247276], [11.23947, 1.413199, 9.4888], [3.90997, 1.128769, 7.000165], [2.444162, 2.539542, 8.247603], [1.955198, 0.560447, 9.489753], [7.332028, 0.280667, 7.000113], [5.864233, 1.69338, 8.247863], [11.728955, 10.720852, 9.495599], [17.10554, 10.439985, 7.000238], [9.284977, 0.846681, 8.247594], [15.14833, 9.875687, 9.494457], [7.819399, 9.593155, 7.000292], [-2.5e-05, -0.000486, 8.247222], [5.860744, 9.027544, 9.492408], [9.838032, 3.836905, 16.011991], [9.835004, 5.66875, 14.451849], [9.836295, 3.833026, 12.894241], [11.426124, 1.085518, 16.012963], [11.422918, 2.917686, 14.455306], [11.42742, 1.083657, 12.900737], [6.665874, 3.839541, 16.009685], [9.845344, 0.172177, 14.453356], [6.665492, 3.838842, 12.892257], [8.253799, 1.08823, 16.009617], [8.256623, 2.92291, 14.452465], [8.254715, 1.085983, 12.894188], [3.484769, 3.837066, 16.011846], [3.481676, 5.669894, 14.451797], [3.481975, 3.838844, 12.89322], [5.072842, 1.085496, 16.011656], [5.069942, 2.918779, 14.452079], [5.071668, 1.088731, 12.891763], [13.01919, 3.839651, 16.010847], [3.492427, 0.173807, 14.452837], [13.015765, 3.838395, 12.90015], [1.900589, 1.08841, 16.010542], [1.903399, 2.924751, 14.454738], [1.900122, 1.091784, 12.900555], [13.015056, 9.338936, 16.011384], [6.658202, 0.166928, 14.45138], [13.015129, 9.338447, 12.889817], [14.603065, 6.587597, 16.011582], [14.600661, 8.4201, 14.451634], [14.601274, 6.587872, 12.891219], [9.843011, 9.341586, 16.010052], [13.021518, 5.675571, 14.452205], [9.843952, 9.343701, 12.894611], [11.43081, 6.590428, 16.009382], [11.434327, 8.426018, 14.45133], [11.428699, 6.589316, 12.892708], [6.661844, 9.338916, 16.012271], [0.305652, 0.167082, 14.455622], [6.665099, 9.339665, 12.896387], [8.249826, 6.587468, 16.011476], [8.248311, 8.420267, 14.452779], [8.250005, 6.587752, 12.890433], [16.196215, 9.34159, 16.010191], [6.669164, 5.675081, 14.451016], [16.199548, 9.339667, 12.895341], [5.077493, 6.590412, 16.009242], [5.081761, 8.425638, 14.452749], [5.078805, 6.59062, 12.891913]]}}, "notes_on_the_results": {"warnings": ["One barrier is too near zero for this method to settle the type of alignment."]}, "run_times": ["r²SCAN+rVV10 relaxation of a free sheet in VASP, on 9×9 k-points (3 atoms): 196 s on 16 vCPUs (Intel Xeon).", "r²SCAN and HSE06 bands of a free sheet in VASP, on 18×18 k-points (3 atoms): 285 s on 16 vCPUs (AMD EPYC).", "r²SCAN bands of a free sheet with spin–orbit coupling in VASP, on 36×36 k-points (3 atoms): 313 s on 16 vCPUs (AMD EPYC).", "r²SCAN+rVV10 relaxation of a free sheet in VASP, on 5×5 k-points (12 atoms): 887 s on 16 vCPUs (AMD EPYC).", "r²SCAN and HSE06 bands of a free sheet in VASP, on 6×6 k-points (12 atoms): 373 s on 60 vCPUs (Intel Xeon).", "r²SCAN bands of a free sheet with spin–orbit coupling in VASP, on 6×6 k-points (12 atoms): 262 s on 60 vCPUs (Intel Xeon).", "r²SCAN+rVV10 search for the stack's spacing in VASP, on 2×2 k-points (87 atoms): 942 s on 60 vCPUs (AMD EPYC).", "r²SCAN+rVV10 relaxation of the stack in VASP, on 2×2 k-points (87 atoms): 1,355 s on 60 vCPUs (AMD EPYC).", "r²SCAN+rVV10 energy and dipole of the stack in VASP, on 2×2 k-points (87 atoms): 1,054 s on 60 vCPUs (AMD EPYC).", "r²SCAN+rVV10 energy and dipole of the stack's lower sheet in VASP, on 2×2 k-points (39 atoms): 1,092 s on 60 vCPUs (AMD EPYC).", "r²SCAN+rVV10 energy and dipole of the stack's upper sheet in VASP, on 2×2 k-points (48 atoms): 846 s on 60 vCPUs (AMD EPYC)."]}